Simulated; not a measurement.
{"formula": "CuSiF6·4H2O", "space_group": "P2_1/c", "property": "refractive index and optical absorption", "method": {"name": "r²SCAN+rVV10 by independent particles, moved to HSE06's gap, without excitons, local fields, phonons or spin–orbit coupling", "program": "dft", "known_error": "We have no test on magnets, and in our tests on 54 other crystals with direct gaps over 1.2 eV, it missed the refractive index measured below the gap by 3% on average."}, "notes": ["The onsets share the error of HSE06's gap. In our tests on nine magnetic oxides of copper, HSE06's gap was always wider than the measured one, by 1.4 eV on average.", "The remaining notes are on the crystal's structure and ground state.", "Without a U, the gap in r²SCAN+rVV10 of a compound with moments on an open d shell can be several times too narrow.", "r²SCAN+rVV10 can choose the wrong magnetic order, or give one to a crystal that really has none."], "caution": "Some of these results are doubtful; see the notes after them.", "structure": {"cell": {"a": 5.157, "b": 9.435, "c": 7.16, "beta": 105.68}, "sites": [["Cu", "2a", 0, 0, 0], ["H", "4e", 0.2457, 0.1224, 0.7826], ["H", "4e", 0.2189, 0.6432, 0.2854], ["H", "4e", 0.2167, 0.7329, 0.4666], ["H", "4e", 0.2433, 0.2227, 0.9554], ["Si", "2d", 0.5, 0, 0.5], ["O", "4e", 0.1103, 0.6644, 0.3749], ["O", "4e", 0.2578, 0.1232, 0.9213], ["F", "4e", 0.2462, 0.1028, 0.5374], ["F", "4e", 0.2971, 0.5614, 0.7929], ["F", "4e", 0.4025, 0.6369, 0.1223]], "relaxed_in": "r²SCAN+rVV10", "starting_structure": "a measured one from the Crystallography Open Database"}, "values": {"refractive_index_at_long_wavelengths": 1.42, "electronic_permittivity": 2.02, "refractive_index_at_589_nm": 1.43, "refractive_index_at_589_nm_by_polarisation": {"at 41° from a": 1.39, "along b": 1.44, "at 25° from c": 1.45}, "birefringence_at_long_wavelengths": 0.054, "birefringence_at_589_nm": 0.056, "abbe_number": 110, "onset_of_direct_absorption_at_1_per_μm_eV": 5.33, "onset_above_band_gap_eV": 0.16, "onset_of_direct_absorption_at_10_per_μm_eV": 7.48, "direct_absorption_at_589_nm_per_μm": 0, "efficiency_of_an_ideal_solar_cell_0.5_μm_thick_by_direct_absorption_percent": 0.0}, "ground_state": {"method": "r²SCAN+rVV10", "program": "dft", "energy_above_hull_meV_per_atom": 0, "magnetic_order": "ferromagnetic", "kind_of_order_is_decided_in_this_method": false}, "notes_on_the_results": {"notes": ["Every transition is moved up by 3.33 eV, which makes the least direct gap 5.32 eV, as in HSE06. The band gap in HSE06 is 5.17 eV, and without a phonon or the flip of a spin nothing is absorbed between the two.", "The transition across r²SCAN+rVV10's least direct gap, at Γ, is forbidden or nearly so: its Kane energy 2|p|²/m is under 0.01 eV. No transition at that point up to 3.0 eV higher has a mean Kane energy of 1 eV.", "Some polarisation reaches 1 per μm at 5.32 eV, and each has done so by 6.25 eV. But they don't all reach it at once until 7.48 eV.", "Up to 12 eV, the mean ε₂, smoothed by 0.1 eV, has peaks of 0.72 at 7.6 eV, 0.27 at 8.9 eV, 0.39 at 9.9 eV and 0.40 at 10.8 eV.", "The shift exceeds the gap that it corrects, so the strength of the absorption near the edge is uncertain. Where that absorption is strong, the index is uncertain too, even at long wavelengths. In a magnet one shift for all transitions is crude, and those within an ion's own shell, which colour many such crystals, are missing. Local fields would lower the index and the absorption most for light polarised perpendicular to its chains.", "The remaining notes are on the crystal's structure and ground state.", "Its volume ends 6% smaller than in the measured structure from which it began. The calculation leaves out thermal and zero-point expansion.", "The magnetic order is undecided, since the lowest states are too close to rank with confidence."]}, "run_times": {"this_property": ["HSE06 single point with band energies (40 atoms, 24 k-points, bands at 5 k-points, spin-polarised): 31 s on 16 vCPUs (AMD EPYC).", "r²SCAN+rVV10 single point with independent-particle optics (40 atoms, 120 k-points, 186 bands, k·p interpolation between the k-points, spin-polarised): 99 s on 16 vCPUs (Intel Xeon).", "r²SCAN+rVV10 single point with independent-particle optics (40 atoms, 120 k-points, 1 k-point for the optics, 51 empty bands, spin-polarised): 1.9 min on 16 vCPUs (Intel Xeon).", "Together these used 65 vCPU-minutes."]}}